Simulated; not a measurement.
{"formula": "Sr3Te2S", "space_group": "I4/mmm", "property": "point defect", "of": {"defect": "F on Te's site"}, "method": {"name": "HSE06 supercell at one k-point, with the atoms held where r²SCAN+rVV10 left them after a search in PBEsol, and corrected for its size", "program": "VASP 6.6.1, with our DFT code for the band gap and the permittivities, and pydefect 0.10.1 for the correction"}, "notes": ["Charges from +1 to −1 were calculated, in a supercell of 54 atoms whose images lie 13.7 Å apart. There, at one mean-value k-point, away from Γ, VASP relaxed twelve defect structures with PBEsol, and then, with r²SCAN+rVV10, the best at each charge that the defect held. A relaxation stops, often at its first step in the second functional, once it is predicted to gain under 4 meV more in the first or 8 meV in the second, and that gain is counted. One that runs out of steps may have up to 50 meV left. The size correction (after Kumagai and Oba) uses a static permittivity of 10.3 to 15.3 by axis.", "Only the nearest neighbours are listed, so longer bonds may be left out.", "The remaining notes are on the crystal's structure and ground state.", "The gap in r²SCAN+rVV10 is typically 20 to 30% too narrow, by our tests.", "With spin–orbit coupling a gap in r²SCAN+rVV10 is usually too narrow, so it needn't be nearer the real one than the gap without."], "caution": "Some of these results are doubtful; see the notes after them.", "values": {"host_band_gap_eV": 2.5, "stable_charges": [1, 0], "transition_levels": [{"charges": "+1/0", "above_valence_band_eV": null, "below_conduction_band_eV": null}]}, "structure": {"cell": {"a": 4.589, "c": 19.305}, "sites": [["Sr", "2a", 0, 0, 0], ["Sr", "4e", 0, 0, 0.3433], ["Te", "4e", 0, 0, 0.168], ["S", "2b", 0, 0, 0.5]], "relaxed_in": "r²SCAN+rVV10", "starting_structure": "a calculated one from the Alexandria database"}, "ground_state": {"method": "r²SCAN+rVV10", "program": "our DFT code", "energy_above_hull_meV_per_atom": 64, "magnetic_order": "none"}, "notes_on_the_results": {"notes": ["VASP then ran HSE06 on three of the defect's structures and on the perfect cell, with the atoms held. Those are the states that were stable in r²SCAN or might become so, and the hybrid hasn't tested any other charge. The valence-band top is the perfect cell's highest level, moved by r²SCAN's step from its k-point to the true top, and the gap of 2.5 eV is HSE06's by our DFT code. These values leave out spin–orbit coupling, which narrows the ground state's gap by 0.26 eV.", "A carrier that is widely spread in r²SCAN isn't shown to be localised in the hybrid. In so small a cell its exchange with itself and the size correction then make its level too deep, so that isn't settled.", "As the Fermi level rises through the gap, the defect's charge goes from +1 to 0. (+1/0) isn't settled, and came out 2.39 eV above the valence-band top and 0.11 eV below the conduction-band bottom. No negative state was found to be stable in the gap.", "Counting from the valence-band top, the study from r²SCAN+rVV10's energies, in the same gap, has (+1/0) not settled.", "At a charge of +1, it has 3 Sr at 2.46 to 2.55 Å, where Te had 6 Sr at 3.24 to 3.38 Å (of which 3 Sr are now 4.04 to 4.49 Å away), and lies 1.1 Å off the site. At a charge of 0, with one unpaired electron and 69% of the atoms' spin on four Sr and one F, it has 3 Sr at 2.38 to 2.43 Å, where Te had 6 Sr at 3.24 to 3.38 Å (of which 3 Sr are now 4.30 to 4.70 Å away), and lies 1.6 Å off the site.", "At a charge of 0 the structure wasn't relaxed in the hybrid, and may spread the electron too far in so polar a crystal, so its level may be deeper.", "HSE06 often makes so wide a gap too narrow, by a few tenths of an eV or, in the widest, by over 2 eV, so levels may lie further from one edge or both than is given, and one just inside the true gap may be missed."], "on_the_method": {"known_error": "Twenty donors' levels were 0.13 eV from measured ones on average, but the eight deeper than 0.1 eV were 0.3 off and the worst 1.2."}}, "run_times": {"this_property": ["Our DFT code, r²SCAN single point, 2 runs (6 atoms): 5 s (75 k-points) and 7 s (243 k-points) on 4 vCPUs (AMD EPYC).", "Our DFT code, r²SCAN single point with band energies, 4 runs (6 atoms): from 5 s (75 k-points, bands at 6 k-points) to 10 s (75 k-points, bands at 50 k-points) on 4 vCPUs, summing to 30 s.", "Our DFT code, HSE06 single point with band energies (6 atoms, 75 k-points, bands at 3 k-points): 66 s on 16 vCPUs (Intel Xeon).", "Our DFT code, r²SCAN DFPT Γ-point phonons, permittivity and Born charges with their ground state (6 atoms, 72 k-points, further k-points of its own for the field's response): 26 s on 16 vCPUs (Intel Xeon).", "pydefect, finite-size charge corrections, 19 runs: 2 to 3 s each on 4 vCPUs (AMD EPYC), summing to 49 s.", "Its runs, timed or not, include those on the perfect crystal, and the semilocal search for the defect's structures."]}}